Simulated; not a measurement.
{"formula": "LaCu2O4", "space_group": "I4_1/a", "property": "refractive index and optical absorption", "method": {"name": "r²SCAN by independent particles, moved to HSE06's gap, without excitons, local fields, phonons or spin–orbit coupling", "program": "dft", "known_error": "We have no test on magnets, and in our tests on 54 other crystals with direct gaps over 1.2 eV, it missed the refractive index measured below the gap by 3% on average."}, "notes": ["HSE06 can hold up moments and open a false gap in a compound of more than divalent copper that is really a metal.", "The onsets share the error of HSE06's gap. In our tests on nine magnetic oxides of copper, HSE06's gap was always wider than the measured one, by 1.4 eV on average.", "The remaining notes are on the crystal's structure and ground state.", "r²SCAN can choose the wrong magnetic order, or give one to a crystal that really has none."], "caution": "Some of these results are doubtful; see the notes after them.", "structure": {"origin_choice": 2, "cell": {"a": 5.88, "c": 9.743}, "sites": [["La", "4a", 0, 0.25, 0.125], ["Cu", "8d", 0, 0, 0.5], ["O", "16f", 0.1429, 0.0249, 0.3261]], "relaxed_in": "r²SCAN", "starting_structure": "a calculated one from the Alexandria database"}, "values": {"refractive_index_at_long_wavelengths": 2.6, "electronic_permittivity": 6.77, "refractive_index_at_589_nm": 2.91, "refractive_index_at_589_nm_by_polarisation": {"across c": 2.57, "along c": 3.53}, "birefringence_at_long_wavelengths": 0.611, "birefringence_at_589_nm": 1.631, "abbe_number": null, "onset_of_direct_absorption_at_1_per_μm_eV": 1.77, "onset_above_band_gap_eV": 0.0, "onset_of_direct_absorption_at_10_per_μm_eV": 1.96, "direct_absorption_at_589_nm_per_μm": 26, "efficiency_of_an_ideal_solar_cell_0.5_μm_thick_by_direct_absorption_percent": 27.2}, "ground_state": {"method": "r²SCAN", "program": "dft", "energy_above_hull_meV_per_atom": 0, "magnetic_order": "antiferromagnetic"}, "notes_on_the_results": {"notes": ["Every transition is moved up by 1.35 eV, which makes the least direct gap 1.77 eV, as in HSE06. That is also its band gap.", "The transition across r²SCAN's least direct gap is weak: its Kane energy 2|p|²/m is 0.07 eV, as a mean over polarisations (0.10 across c and 0.00 along c). The first transition at that point whose mean Kane energy is 1 eV or more lies 2.77 eV higher.", "Some polarisation reaches 1 per μm at 1.77 eV, and at 1.96 eV all of them do, a spread of 0.19 eV. By axis, it is first reached at 1.77 eV across c and 1.86 eV along c.", "Up to 9 eV, the mean ε₂, smoothed, has peaks of 8.1 at 2.1 eV, 7.0 at 4.0 eV and 2.8 at 6.3 eV.", "Light of 589 nm lies above the direct gap, so the index there is the real part of a complex one, which we haven't tested and which can change fast with the wavelength. The mean index doesn't rise from 656 nm to 486, where it is 3.49 and 2.03, so it has no Abbe number.", "Sunlight (AM1.5G) offers 20.5 mA/cm² above the band gap of 1.77 eV, of which a film 500 nm thick on a mirror, with no reflection at its front, absorbs 20.1. With only the radiative loss of a perfect absorber with that gap, a film's efficiency would be 27.2%. That is as uncertain as the absorption near the edge.", "The shift exceeds the gap that it corrects, so the strength of the absorption near the edge is uncertain. Where that absorption is strong, the index is uncertain too, even at long wavelengths. In a magnet one shift for all transitions is crude, and those within an ion's own shell, which colour many such crystals, are missing. Its magnetic order, with its orbitals, has less symmetry than the given structure, and so adds to any difference between polarisations. Domains, or warmth, would average that part out. r²SCAN misplaces the f levels of La, so the transitions from or to them are unreliable.", "The order of its spins splits polarisations that the given structure makes alike, so the spread of the onsets is unsure, and the birefringence may owe something to that order.", "The remaining notes are on the crystal's structure and ground state.", "In its magnetic order, a distortion strains the crystal by up to 1.5% and shifts atoms by up to 0.05 Å, which is averaged out in the structure that is given.", "Without a U, the gap in r²SCAN of a compound with moments on an open d shell can be several times too narrow."]}, "run_times": {"this_property": ["HSE06 single point with band energies (28 atoms, 30 k-points, bands at 2 k-points, spin-polarised): 8.2 min on 16 vCPUs (AMD EPYC).", "r²SCAN single point with independent-particle optics, 2 runs (28 atoms, 288 k-points, spin-polarised): 84 s (1 k-point for the optics, 80 empty bands) and 1.7 h (125 empty bands) on 16 vCPUs.", "Together these used 29 vCPU-hours."]}}